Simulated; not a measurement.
{"formula": "Sn2S3", "space_group": "Pnma", "property": "point defect", "of": {"defect": "O on S's site", "site": ["S", "4c", 0.2844, 0.25, 0.7122]}, "method": {"name": "r²SCAN+rVV10 supercell at one k-point, searched from several starting structures in PBEsol, corrected for its size, and set against HSE06's band edges, with the energies of the states that are stable or nearly so from a larger supercell of 120 atoms", "program": "VASP 6.6.1, with our DFT code for the band edges and the permittivity, and pydefect 0.10.1 for the correction", "known_error": "This sort of defect wasn't checked systematically, but donors' levels deeper than 0.1 eV were 0.4 eV from measured ones on average, and anion vacancies' 0.6 eV; formation energies were 0.5 eV off for Schottky and Frenkel pairs, nearly all in halides, and a like calculation of neutral oxygen vacancies was 0.8 eV off; those tests had no larger supercell."}, "notes": ["O₂ is taken as no richer than at 1000 K and 1 bar, and all else is at 0 K.", "An electron that might trap itself beside it wasn't sought. Only the nearest neighbours are listed, so longer bonds may be left out. An element's sites are numbered in the order in which the structure lists them."], "caution": "Some of these results are doubtful; see the notes after them.", "values": {"host_band_gap_eV": 1.24, "stable_charges": [0], "transition_levels": [], "formation_energy_with_fermi_level_at_valence_band_top_eV": {"0": 0.63}, "formation_energy_with_fermi_level_in_mid_gap_eV": 0.63, "growth_for_these_energies": {"favours_the_defect": "most", "chemical_potentials_from_elements_at_0_K_eV": {"O": -2.67, "S": -0.53}, "in_equilibrium_with": ["solid SnS from the Materials Project", "solid SnO₂ from the Materials Project"]}}, "structure": {"cell": {"a": 8.974, "b": 3.758, "c": 14.084}, "sites": [["Sn", "4c", 0.0213, 0.25, 0.1682], ["Sn", "4c", 0.163, 0.25, 0.5517], ["S", "4c", 0.0199, 0.25, 0.3935], ["S", "4c", 0.1633, 0.25, 0.996], ["S", "4c", 0.2844, 0.25, 0.7122]], "relaxed_in": "r²SCAN+rVV10", "starting_structure": "a measured one from the Crystallography Open Database"}, "ground_state": {"method": "r²SCAN+rVV10", "program": "our DFT code", "energy_above_hull_meV_per_atom": 0, "magnetic_order": "none"}, "notes_on_the_results": {"notes": ["Charges from +2 to −2 were calculated, in a supercell of 60 atoms whose images lie 9.7 Å apart. There, at one mean-value k-point, away from Γ, VASP relaxed 73 defect structures with PBEsol, and then, with r²SCAN+rVV10, the best at each charge that the defect held. A relaxation stops, often at its first step in the second functional, once it is predicted to gain under 4 meV more in the first or 8 meV in the second, and that gain is counted. One that runs out of steps may have up to 50 meV left. The size correction (after Kumagai and Oba) uses a static permittivity of 16 to 21 by axis. Each of three sites of S had its own search through the charges. The numbers here are for the site S3, on which the defect costs least in r²SCAN+rVV10, to within 0.1 eV, in mid-gap.", "Aligned by the mean electrostatic potential, HSE06's valence-band top lies 0.24 eV below r²SCAN+rVV10's, and its conduction-band bottom 0.19 eV above r²SCAN+rVV10's, whose gap is 0.82 eV with the supercell's settings. These values leave out spin–orbit coupling, which hardly changes the ground state's gap. Unless it is said below, a deep level stays put while those edges move, so its depth changes by that edge's shift.", "With r²SCAN+rVV10, VASP also relaxed the states that are stable or nearly so in a larger supercell, of 120 atoms whose images lie 14.4 Å apart, and corrected them likewise. That changed their energies by +0.04 eV at 0. The results include those changes, while the structures and any other state's energy are the first cell's. Counting from the valence-band top, the first cell alone gave no level in the gap.", "The defect is neutral at every Fermi level, with no level in the gap.", "At a charge of 0, it has 3 Sn at 2.08 to 2.19 Å, where S had 3 Sn at 2.51 to 2.64 Å, and lies 0.7 Å off the site.", "The levels on the other sites are only for information, and are from r²SCAN+rVV10's energies in the first supercell, counted from HSE06's valence-band top. On S1 it costs 0.20 eV more in mid-gap, and has no level in the gap. On S2 it costs 0.22 eV more in mid-gap, and has no level in the gap.", "With the Fermi level at the valence-band top, the formation energy is 2.25 eV at a charge of +2. By these runs that charge is never stable, and in a larger cell the defect may not keep it.", "The remaining notes are on the crystal's structure and ground state.", "At its size, the gap in r²SCAN+rVV10 is typically 20 to 40% too narrow, by our tests, and can be under half the real one."]}, "run_times": {"this_property": ["Our DFT code, r²SCAN single point, 2 runs (20 atoms): 13 s (20 k-points) and 23 s (84 k-points) on 4 vCPUs (AMD EPYC).", "Our DFT code, r²SCAN single point with band energies, 3 runs (20 atoms, 48 k-points): from 8 s (bands at 18 k-points) to 13 s (bands at 75 k-points) on 16 vCPUs (AMD EPYC), summing to 31 s.", "Our DFT code, r²SCAN single point with band energies, 2 runs (20 atoms): 23 s (48 k-points, bands at 5 k-points) and 55 s (42 k-points, bands at 4 k-points) on 4 vCPUs (AMD EPYC).", "Our DFT code, HSE06 single point with band energies (20 atoms, 32 k-points, bands at 6 k-points): 1.7 min on 32 vCPUs (AMD EPYC).", "Our DFT code, r²SCAN DFPT Γ-point phonons, permittivity and Born charges with their ground state (20 atoms, 48 k-points, further k-points of its own for the field's response): 94 s on 16 vCPUs (AMD EPYC).", "pydefect, finite-size charge corrections, 70 runs: 2 to 4 s each on 4 vCPUs, summing to 2.4 min.", "Its runs, timed or not, include those on the perfect crystal, and any on an element, but not those behind its hull of competing phases."]}}